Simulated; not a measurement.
{"formula": "Ba2La3Ti2Nb2O15", "space_group": "P-3c1", "property": "magnetic ground state among collinear orders", "method": {"name": "r²SCAN+U (U = 1.4 eV on Ti)", "program": "dft", "known_error": "On oxides and halides with a U in our tests, it told rightly whether a magnet has a net moment or is an antiferromagnet in 158 of 184, missed measured ordered moments by 0.3 μB on average, and gave an order to 10 of 11 that really have none. Its competing phases and elements may have used any of our builds. Put on one zero, their energies agreed within 0.13 meV per atom in nine of ten, but about one magnetic run in fifty ended in another state."}, "notes": ["The moments are spins alone, and a site's is that within a sphere whose radius is about 0.4 of its atom's shortest bond.", "The polarisation is averaged over about 0.1 eV.", "A U can give moments to a compound with one d electron that really has none, as it does the metal SrVO₃, and VO₂, whose ions really pair."], "caution": "Some of these results are doubtful; see the notes after them.", "structure": {"cell": {"a": 5.693, "c": 22.997}, "sites": [["Ba", "4d", "1/3", "2/3", 0.0368], ["La", "2a", 0, 0, 0.25], ["La", "4d", "1/3", "2/3", 0.3539], ["Ti", "4d", "1/3", "2/3", 0.2029], ["Nb", "4c", 0, 0, 0.0976], ["O", "6f", 0.4367, 0, 0.25], ["O", "12g", 0.0976, 0.3234, 0.6579], ["O", "12g", 0.1294, 0.3367, 0.439]], "relaxed_in": "r²SCAN+U (U = 1.4 eV on Ti)", "starting_structure": "a calculated one from the Materials Project"}, "values": {"magnetic_order": "ferromagnetic", "kind_of_order_is_decided_in_this_method": false, "net_moment_μB_per_formula_unit": 1.0, "magnetisation_T": 0.036, "site_moments_μB": {"Ti": 0.36}, "spin_polarisation_at_fermi_level_percent": 100, "whole_band_gap_of_the_insulating_spin_eV": 4.02, "list_of_orders": [{"order": "parallel spins", "energy_meV_per_magnetic_atom": 0}, {"order": "spins opposed in none of the Ti–Ti pairs at 3.94 Å and all at 9.90 Å", "energy_meV_per_magnetic_atom": 0.0}, {"order": "spins opposed in 2/3 of the Ti–Ti pairs at 3.94 Å and 1/3 at 9.90 Å", "energy_meV_per_magnetic_atom": 10.9}, {"order": "spins opposed in 2/3 of the Ti–Ti pairs at 3.94 Å and 2/3 at 9.90 Å", "energy_meV_per_magnetic_atom": 10.9}]}, "ground_state": {"method": "r²SCAN+U", "program": "dft", "energy_above_hull_meV_per_atom": 10}, "notes_on_the_results": {"notes": ["By their coarse meshes of k-points, the list's energies can be several meV off.", "The magnetic order is undecided, since the lowest states are too close to rank with confidence. The values are for one of them. The pairs that O bridges at over 140° are Ti–O–Ti at 3.94 Å (159°).", "This is the lowest state found from 11 collinear starts. The list's distances and energies, per Ti, are from rougher runs with fewer k-points, on the structure relaxed from parallel spins. The list leaves out further states, from +13.7 up.", "The electrons with a U may settle in several states, and this is the lowest that a search found in this cell.", "It is a half-metal, with its gap in the minority spin.", "The crystal comes out as a metal with its U, which suits insulators: a U favours moments, and an order of charges or orbitals that would open a gap can be missed."]}}